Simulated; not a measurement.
{"subject": "A step of wet etching: the Si–O bond of Si(CH₃)(OH)₂–OSiH₃, attacked in water by HCl, with 3 further water molecules", "context": "The cluster is a free molecule that stands for one site of a low-k organosilicate, with no lattice to hold it. The etchant is met in hydrochloric acid and the SC-2 clean. Clusters and etchants are crossed systematically, so this needn't be a workable etch, and one step's rate isn't a film's etch rate.", "cluster_smiles": "C[Si:1](O)(O)[O:2][SiH3]", "etchant_smiles": "[ClH:3]", "numbered_atoms": "1 is the centre, 2 leaves it, and 3 or an atom like it attacks. Protons on N, O, S and halogens are free to move, so the names are of the starting forms.", "total_charge": 0, "method": {"search": "A learned potential (OrbMol-v2), with a correction for the solvent that we fitted to DFT, searched at random for the complexes, intermediates and saddles, with protons passing directly or by way of the other molecules. It kept only paths on which the named etchant breaks the named bond, though a water may bind the centre too, and which leave the cluster's other bonds whole. So an attack by another of the molecules, on another bond or on a capping group may be faster. Most of that search ran on a quicker network that we taught to copy the potential, which then refined the lowest. All structures are closed shells, so no path by way of radicals, or of the solid's own electrons and holes, was searched.", "structures_and_vibrations": "B3LYP-D4 in PySCF, in a C-PCM continuum of water with SMD's radii (but at least 2 Å for metals), then converged the lowest candidates, followed each saddle downhill to both its ends by relaxations in short steps, and gave the vibrations, by differences of its forces. Its basis is def2-SVP on H to F, and def2-TZVP on heavier atoms without the main groups' f functions, with diffuse functions on N, chalcogens and halogens. Every structure, vibration and energy here is from DFT or beyond. ", "energies": "Final energies are single points by PySCF, in the def2-TZVPD basis with density fitting, in SMD's continuum of water at 25 °C, with SMD18's radii for Br and I and at least 2 Å for each metal. Elements past Kr have def2's scalar-relativistic core potentials, and there is no other relativity, no spin–orbit coupling and no counterpoise correction. The second continuum is C-PCM, with 1.2 times the van der Waals radii (1.32 Å for H, and at least 2.4 Å for metals) and no surface tensions. The values in a vacuum are on the same structures. There most ions with two or more negative charges don't bind their last electrons, which only the basis holds in. CCSD(T) is a composite estimate of its basis limit in a vacuum, with ωB97M-V's solvation energy added: Hartree–Fock in quadruple zeta, MP2's correlation extrapolated from triple and quadruple zeta (both by PySCF), and Psi4's DLPNO-CCSD(T) less its local MP2 in triple zeta, with its normal cut-offs, but for a tight one on pairs and looser ones on triples. The bases are jun-cc-pV(n+d)Z for H, B to F and Al to Cl, cc-pwCVnZ for the d block, and aug-cc-pwCVnZ less its highest diffuse shell for the heavier p block, with core potentials from Cu on. The d block's outer cores and the heavier p block's d shells are correlated, and other cores are frozen. On 14 small reactions of ours, the local approximation was 0.014 eV (0.6% of their mean size) from canonical CCSD(T) on average, and at most 0.04 eV (3%), and bound every complex a little too weakly.", "charges_and_bond_orders": "Charges, Wiberg's bond orders (both in intrinsic atomic orbitals) and frontier levels are ωB97M-V's in SMD. Atoms are numbered by their lines in that point's own structure, and angles are in degrees.", "free_energies": "A free energy adds to each method's energy the zero-point and thermal terms of a rigid rotor and harmonic oscillator, with Grimme's free-rotor entropy for soft modes, at 1 mol/L. Each state is the lowest arrangement that was found for it, with no symmetry number or entropy of conformers, so values are for one bond. Changes of conformer and of hydrogen bonds, the moves of protons away from an intermediate's centre or within the reactants' and products' complexes, and a metal's uptake of water are all taken to be fast.", "barriers_and_rates": "The barrier is the largest rise in free energy along the path, from the separate reactants, their complex, or any intermediate that is reached before that rise's top. B3LYP-D4, with estimated thermal terms, judges which minima off the path are so reached. But where such a minimum seemed deep enough to raise the barrier, and its way in lay within about 30 kJ/mol of that top, ωB97M-V at 25 °C settles it for all methods. Every method's barrier is along the path that is lowest by ωB97M-V, which needn't be its own lowest. Rates are Eyring's, with no tunnelling or recrossing. The continuum is that of pure water at 25 °C at every temperature, which is a rough stand-in for a hot or concentrated bath, and its own entropy is counted in the energy. Bringing molecules together costs a gas's entropy here, so a barrier from the separate reactants probably grows too fast with temperature, by roughly 15 kJ/mol in 100 K, and these rates give no reliable activation energy."}, "known_errors": "These calculations missed their check against measurements, in every method. On 31 measured rates of molecules in water, ωB97M-V's barriers are 13 kJ/mol (17%) off on average, which is over a hundredfold in rate. It orders 49 of 53 clearly different pairs of molecules' rates rightly, but its differences are about as far off as the measured ones are large. Against 19 etch rates of Si, Ge and their compounds, each taken as one site's barrier, it's 27 kJ/mol (30%) off, and orders only 16 of 21 clear pairs rightly, so it doesn't predict selectivities. Its 22 activation energies are 30 kJ/mol (51%) too low on average. No molecule tested an oxidation, fluoride's attack on Si, or any bond of Si or Ge but Si–O, and nothing tested HfO₂, ZrO₂, a low-k film or any III–V compound but AlN. For Si–O bonds, ωB97M-V's barriers are 13 kJ/mol (19%) too high on average for four methylsiloxanes with H₃O⁺ and OH⁻, but 30 (30%) too low against six etch rates of silica. In our own tests, three new searches in place of the one, with an earlier and less thorough way of following them up, moved 102 barriers by 4 kJ/mol (6%) on average, 13 of them by over 10, and by at most 26. Converging and vibrating the structures again in a triple-zeta basis on every atom moved 21 smaller cases' barriers by 1.2 kJ/mol (1.4%) on average, and by at most 4. The forces leave out the grid's response. Adding it, on a finer grid, moved 34 structures' free energies by 0.3 kJ/mol on average (0.4% of a typical barrier), and by at most 3.", "separate_reactants": {"about": "The zero of every level is the cluster alone at 1 mol/L, and the etchant together with its waters at 1 mol/L, each in the continuum. That leaves out the coming together of Cl⁻ and H₃O⁺ from a dilute bath, whose free energy is +22 kJ/mol by ωB97M-V at 1 mol/L, from three waters round each.", "cluster": {"centre": "Si2", "centre's_charge": 1.86, "centre's_neighbours": [{"atoms": "Si2–O5", "group": "O(Si), which leaves", "length_ang": 1.635, "bond_order": 0.72, "charge": -1.02, "hydrogen_bonds_accepted": 0}, {"atoms": "Si2–C1", "group": "CH₃", "length_ang": 1.839, "bond_order": 0.8, "charge": -0.94, "angle_from_the_leaving_atom": 112}, {"atoms": "Si2–O3", "group": "OH", "length_ang": 1.648, "bond_order": 0.75, "charge": -0.91, "hydrogen_bonds_accepted": 0, "angle_from_the_leaving_atom": 110}, {"atoms": "Si2–O4", "group": "OH", "length_ang": 1.653, "bond_order": 0.74, "charge": -0.92, "hydrogen_bonds_accepted": 0, "angle_from_the_leaving_atom": 104}], "highest_filled_eV": -10.98, "lowest_empty_eV": 0.73}, "etchant_with_its_waters": {"molecules": "Cl⁻ + H₃O⁺ + 2 H₂O", "highest_filled_eV": -9.665}}, "mechanism": "associative: the centre takes a new group, and the bond breaks afterwards", "lowest_path_found": [{"point": "the reactants' complex", "molecules": "Si₂CH₈O₃ + Cl⁻ + H₃O⁺ + 2 H₂O", "free_energy_at_25_C_kJ_per_mol": {"ωB97M-V": 10.1, "PBE0-D3(BJ)": 5.7, "r²SCAN-D4": 7.3, "LC-ωPBE-D3(BJ)": 9.6, "CCSD(T)": 10.5, "ωB97M-V in C-PCM": 12.1}, "energy_without_thermal_terms_by_ωB97M-V_kJ_per_mol": -48.8, "centre": "Si2", "centre's_charge": 1.85, "centre's_neighbours": [{"atoms": "Si2–O5", "group": "O(Si), which leaves", "length_ang": 1.633, "bond_order": 0.72, "charge": -1.02, "hydrogen_bonds_accepted": 0}, {"atoms": "Si2–C1", "group": "CH₃", "length_ang": 1.838, "bond_order": 0.81, "charge": -0.94, "angle_from_the_leaving_atom": 112}, {"atoms": "Si2–O3", "group": "OH", "length_ang": 1.673, "bond_order": 0.67, "charge": -0.86, "hydrogen_bonds_accepted": 1, "angle_from_the_leaving_atom": 107}, {"atoms": "Si2–O4", "group": "OH", "length_ang": 1.632, "bond_order": 0.79, "charge": -0.92, "hydrogen_bonds_accepted": 0, "angle_from_the_leaving_atom": 111}]}, {"point": "saddle 1", "what": "Between the two ends of its descents, Si2–Cl7 forms, H19 moves from O9 to O8 and H24 moves from O8 to O5.", "unstable_mode_per_cm": "436i", "that_mode_mostly_changes": ["O8–H24", "O5–H24"], "free_energy_at_25_C_kJ_per_mol": {"ωB97M-V": 83.5, "PBE0-D3(BJ)": 84.8, "r²SCAN-D4": 85.4, "LC-ωPBE-D3(BJ)": 82.9, "CCSD(T)": 87.2, "ωB97M-V in C-PCM": 81.4}, "energy_without_thermal_terms_by_ωB97M-V_kJ_per_mol": 31.1, "centre": "Si2", "centre's_charge": 1.69, "centre's_neighbours": [{"atoms": "Si2–O5", "group": "OH(Si), which leaves", "length_ang": 1.846, "bond_order": 0.44, "charge": -0.9, "hydrogen_bonds_accepted": 0}, {"atoms": "Si2–C1", "group": "CH₃", "length_ang": 1.859, "bond_order": 0.81, "charge": -0.91, "angle_from_the_leaving_atom": 96}, {"atoms": "Si2–O3", "group": "OH", "length_ang": 1.673, "bond_order": 0.7, "charge": -0.87, "hydrogen_bonds_accepted": 1, "angle_from_the_leaving_atom": 92}, {"atoms": "Si2–O4", "group": "OH", "length_ang": 1.66, "bond_order": 0.74, "charge": -0.89, "hydrogen_bonds_accepted": 0, "angle_from_the_leaving_atom": 88}, {"atoms": "Si2–Cl7", "group": "Cl", "length_ang": 2.434, "bond_order": 0.46, "charge": -0.64, "hydrogen_bonds_accepted": 0, "angle_from_the_leaving_atom": 174}], "other_changing_bonds": [{"atoms": "O5–H24", "length_ang": 1.161, "bond_order": 0.46}, {"atoms": "O8–H24", "length_ang": 1.261, "bond_order": 0.37}, {"atoms": "O9–H19", "length_ang": 1.595, "bond_order": 0.16}]}, {"point": "intermediate 1", "what": "an adduct", "molecules": "Si₂CH₉O₃Cl + 3 H₂O", "free_energy_at_25_C_kJ_per_mol": {"ωB97M-V": 82.6, "PBE0-D3(BJ)": 86.5, "r²SCAN-D4": 89.5, "LC-ωPBE-D3(BJ)": 82.8, "CCSD(T)": 83.8, "ωB97M-V in C-PCM": 79.7}, "energy_without_thermal_terms_by_ωB97M-V_kJ_per_mol": 26.0, "centre": "Si2", "centre's_charge": 1.67, "centre's_neighbours": [{"atoms": "Si2–O5", "group": "OH(Si), which leaves", "length_ang": 1.945, "bond_order": 0.36, "charge": -0.85, "hydrogen_bonds_accepted": 0}, {"atoms": "Si2–C1", "group": "CH₃", "length_ang": 1.859, "bond_order": 0.81, "charge": -0.91, "angle_from_the_leaving_atom": 93}, {"atoms": "Si2–O3", "group": "OH", "length_ang": 1.672, "bond_order": 0.71, "charge": -0.87, "hydrogen_bonds_accepted": 1, "angle_from_the_leaving_atom": 89}, {"atoms": "Si2–O4", "group": "OH", "length_ang": 1.661, "bond_order": 0.73, "charge": -0.88, "hydrogen_bonds_accepted": 0, "angle_from_the_leaving_atom": 84}, {"atoms": "Si2–Cl7", "group": "Cl", "length_ang": 2.31, "bond_order": 0.56, "charge": -0.57, "hydrogen_bonds_accepted": 0, "angle_from_the_leaving_atom": 174}]}, {"point": "saddle 2", "what": "Between the two ends of its descents, Si2–O5 breaks.", "unstable_mode_per_cm": "131i", "that_mode_mostly_changes": ["Si2–O5"], "free_energy_at_25_C_kJ_per_mol": {"ωB97M-V": 82.6, "PBE0-D3(BJ)": 87.9, "r²SCAN-D4": 91.9, "LC-ωPBE-D3(BJ)": 84.2, "CCSD(T)": 83.2, "ωB97M-V in C-PCM": 80.1}, "energy_without_thermal_terms_by_ωB97M-V_kJ_per_mol": 28.2, "note": "By ωB97M-V, with the thermal terms, it lies under a neighbouring minimum, and so is no barrier from that side.", "centre": "Si2", "centre's_charge": 1.66, "centre's_neighbours": [{"atoms": "Si2–O5", "group": "OH(Si), which leaves", "length_ang": 2.247, "bond_order": 0.21, "charge": -0.88, "hydrogen_bonds_accepted": 0}, {"atoms": "Si2–C1", "group": "CH₃", "length_ang": 1.851, "bond_order": 0.82, "charge": -0.92, "angle_from_the_leaving_atom": 88}, {"atoms": "Si2–O3", "group": "OH", "length_ang": 1.652, "bond_order": 0.75, "charge": -0.88, "hydrogen_bonds_accepted": 0, "angle_from_the_leaving_atom": 79}, {"atoms": "Si2–O4", "group": "OH", "length_ang": 1.663, "bond_order": 0.72, "charge": -0.87, "hydrogen_bonds_accepted": 1, "angle_from_the_leaving_atom": 82}, {"atoms": "Si2–Cl7", "group": "Cl", "length_ang": 2.192, "bond_order": 0.69, "charge": -0.48, "hydrogen_bonds_accepted": 0, "angle_from_the_leaving_atom": 174}]}, {"point": "the products' complex", "molecules": "SiCH₅O₂Cl + SiH₄O + 3 H₂O", "free_energy_at_25_C_kJ_per_mol": {"ωB97M-V": 51.9, "PBE0-D3(BJ)": 49.2, "r²SCAN-D4": 55.1, "LC-ωPBE-D3(BJ)": 50.9, "CCSD(T)": 49.0, "ωB97M-V in C-PCM": 49.2}, "energy_without_thermal_terms_by_ωB97M-V_kJ_per_mol": -1.5, "centre": "Si2", "centre's_charge": 1.66, "centre's_neighbours": [{"atoms": "Si2–O5", "group": "OH(Si), which leaves", "length_ang": 3.549, "bond_order": 0, "charge": -0.9, "hydrogen_bonds_accepted": 1}, {"atoms": "Si2–C1", "group": "CH₃", "length_ang": 1.835, "bond_order": 0.84, "charge": -0.92}, {"atoms": "Si2–O3", "group": "OH", "length_ang": 1.631, "bond_order": 0.79, "charge": -0.93, "hydrogen_bonds_accepted": 0}, {"atoms": "Si2–O4", "group": "OH", "length_ang": 1.643, "bond_order": 0.76, "charge": -0.89, "hydrogen_bonds_accepted": 1}, {"atoms": "Si2–Cl7", "group": "Cl", "length_ang": 2.108, "bond_order": 0.8, "charge": -0.41, "hydrogen_bonds_accepted": 0}]}], "barrier": {"at_25_C_kJ_per_mol": {"ωB97M-V": 83.5, "PBE0-D3(BJ)": 87.9, "r²SCAN-D4": 91.9, "LC-ωPBE-D3(BJ)": 84.2, "CCSD(T)": 87.2, "ωB97M-V in C-PCM": 81.4}, "range_over_the_methods_kJ_per_mol": 10.5, "that_range_as_percent_of_ωB97M-V's_barrier": 13, "by_ωB97M-V_it_runs": "from the separate reactants to saddle 1", "its_parts_by_ωB97M-V_kJ_per_mol": {"energy_in_a_vacuum": -11.1, "the_continuum": 42.2, "zero_point_energy": 1.2, "thermal_enthalpy": 1.4, "minus_T_times_entropy": 49.9}, "the_same_rise_by_the_structures'_B3LYP-D4_kJ_per_mol": 93.2}, "rates": [{"celsius": 25, "barrier_by_ωB97M-V_kJ_per_mol": 83.5, "log10_of_the_rate_per_second_with_1_mol_per_L_of_etchant_with_its_parts_together": {"ωB97M-V": -1.8, "PBE0-D3(BJ)": -2.6, "r²SCAN-D4": -3.3, "LC-ωPBE-D3(BJ)": -2.0, "CCSD(T)": -2.5, "ωB97M-V in C-PCM": -1.5}}, {"celsius": 80, "barrier_by_ωB97M-V_kJ_per_mol": 93.0, "log10_of_the_rate_per_second_with_1_mol_per_L_of_etchant_with_its_parts_together": {"ωB97M-V": -0.9, "PBE0-D3(BJ)": -1.4, "r²SCAN-D4": -2.0, "LC-ωPBE-D3(BJ)": -0.9, "CCSD(T)": -1.4, "ωB97M-V in C-PCM": -0.6}}], "another_path": {"mechanism": "direct: no adduct of the new group was found to lie on the path", "points": ["the reactants' complex", {"point": "saddle 3", "what": "Between the two ends of its descents, Si2–Cl7 forms, Si2–O5 breaks, H21 moves from O8 to O10 and H24 moves from O10 to O5.", "unstable_mode_per_cm": "436i", "that_mode_mostly_changes": ["O10–H24", "O5–H24"], "free_energy_at_25_C_kJ_per_mol": {"ωB97M-V": 92.0, "PBE0-D3(BJ)": 92.7, "r²SCAN-D4": 93.9, "LC-ωPBE-D3(BJ)": 92.4, "CCSD(T)": 95.6, "ωB97M-V in C-PCM": 89.9}, "energy_without_thermal_terms_by_ωB97M-V_kJ_per_mol": 40.6, "centre": "Si2", "centre's_charge": 1.7, "centre's_neighbours": [{"atoms": "Si2–O5", "group": "OH(Si), which leaves", "length_ang": 1.844, "bond_order": 0.45, "charge": -0.9, "hydrogen_bonds_accepted": 0}, {"atoms": "Si2–C1", "group": "CH₃", "length_ang": 1.858, "bond_order": 0.81, "charge": -0.92, "angle_from_the_leaving_atom": 97}, {"atoms": "Si2–O3", "group": "OH", "length_ang": 1.674, "bond_order": 0.7, "charge": -0.87, "hydrogen_bonds_accepted": 1, "angle_from_the_leaving_atom": 88}, {"atoms": "Si2–O4", "group": "OH", "length_ang": 1.653, "bond_order": 0.76, "charge": -0.9, "hydrogen_bonds_accepted": 0, "angle_from_the_leaving_atom": 94}, {"atoms": "Si2–Cl7", "group": "Cl", "length_ang": 2.496, "bond_order": 0.42, "charge": -0.67, "hydrogen_bonds_accepted": 0, "angle_from_the_leaving_atom": 173}], "other_changing_bonds": [{"atoms": "O5–H24", "length_ang": 1.16, "bond_order": 0.46}, {"atoms": "O8–H21", "length_ang": 1.566, "bond_order": 0.17}, {"atoms": "O10–H21", "length_ang": 1.02, "bond_order": 0.66}, {"atoms": "O10–H24", "length_ang": 1.255, "bond_order": 0.37}]}, "the products' complex"], "barrier_at_25_C_kJ_per_mol": {"ωB97M-V": 92.0, "PBE0-D3(BJ)": 92.7, "r²SCAN-D4": 93.9, "LC-ωPBE-D3(BJ)": 92.4, "CCSD(T)": 95.6, "ωB97M-V in C-PCM": 89.9}}, "net_reaction": {"about": "That bond's reaction with the neutral reagent, between separate molecules in the continuum with no explicit water, each at 1 mol/L but for water, which is pure. Against eight measured equilibria, ωB97M-V's net reactions are 28 kJ/mol (109%) too favourable for the four in which HF replaces a borate's OH, and 6 (47%) off on average for the rest.", "smiles": "C[Si](O)(O)O[SiH3] + Cl >> C[Si](O)(O)Cl + O[SiH3]", "free_energy_at_25_C_kJ_per_mol": {"ωB97M-V": 8.1, "PBE0-D3(BJ)": 3.0, "r²SCAN-D4": 7.0, "LC-ωPBE-D3(BJ)": 8.3, "CCSD(T)": 10.5, "ωB97M-V in C-PCM": 14.5}, "energy_without_thermal_terms_by_ωB97M-V_kJ_per_mol": 9.4}, "starts_in_the_search": 9098, "series": ["Si–OSiH₃, with OH or CH₃ on the centre, in which what changes is the number of CH₃ groups on the centre", "Si(OH)₂R–OSiH₃, in which what changes is the group R on the centre", "Si(CH₃)(OH)₂–OSiH₃ with each etchant"], "structures_ang": {"the separate cluster": ["C -0.397 -0.706 -1.971", "Si 0.187 -0.639 -0.228", "O 1.637 -1.423 -0.179", "O -0.876 -1.294 0.856", "O 0.368 0.902 0.288", "Si 0.000 2.008 1.450", "H -0.552 -1.749 -2.290", "H -1.351 -0.166 -2.078", "H 0.341 -0.245 -2.646", "H 2.095 -1.509 0.671", "H -1.137 -2.221 0.750", "H 0.542 1.575 2.761", "H 0.614 3.298 1.059", "H -1.471 2.168 1.558"], "the reactants' complex": ["C -2.848 0.648 -1.667", "Si -1.272 0.280 -0.794", "O -0.884 -1.341 -0.945", "O -1.418 0.555 0.808", "O -0.026 1.130 -1.418", "Si 1.012 2.405 -1.391", "Cl 1.131 1.095 2.459", "O 2.795 -0.736 0.568", "O 0.897 -2.443 0.605", "O 0.198 -1.854 2.994", "H -2.775 0.367 -2.730", "H -3.684 0.088 -1.219", "H -3.078 1.724 -1.611", "H -0.853 -1.728 -1.835", "H 0.443 -0.896 2.973", "H 0.580 3.405 -0.386", "H 2.375 1.922 -1.067", "H 1.020 3.029 -2.736", "H -0.606 0.734 1.346", "H 2.944 -0.312 -0.293", "H 2.362 -0.045 1.129", "H 1.705 -1.805 0.514", "H 0.186 -2.069 -0.011", "H 0.559 -2.286 1.567", "H -0.762 -1.868 3.139"], "saddle 1": ["C -0.409 0.987 1.482", "Si -0.532 -0.779 0.915", "O -1.235 -1.081 -0.573", "O -0.111 -2.055 1.891", "O 1.169 -0.864 0.203", "Si 2.407 -1.936 0.594", "Cl -2.773 -0.928 1.854", "O 1.656 0.818 -1.470", "O -0.322 2.494 -1.773", "O -2.624 1.041 -1.652", "H -1.285 1.560 1.150", "H 0.503 1.474 1.106", "H -0.390 1.015 2.583", "H -0.602 -1.278 -1.281", "H -0.824 -2.376 2.464", "H 2.005 -3.327 0.302", "H 3.528 -1.543 -0.291", "H 2.807 -1.780 2.007", "H 0.879 1.461 -1.583", "H -2.243 0.236 -1.229", "H 1.786 0.389 -2.332", "H -1.193 2.021 -1.706", "H -0.324 3.135 -1.046", "H 1.402 -0.060 -0.601", "H -3.273 1.377 -1.016"], "intermediate 1": ["C -0.373 1.001 1.482", "Si -0.610 -0.768 0.962", "O -1.238 -1.081 -0.556", "O -0.097 -2.034 1.906", "O 1.180 -0.886 0.210", "Si 2.394 -1.995 0.597", "Cl -2.739 -0.885 1.849", "O 1.693 0.905 -1.479", "O -0.397 2.557 -1.779", "O -2.647 0.996 -1.711", "H -1.226 1.609 1.148", "H 0.554 1.439 1.088", "H -0.342 1.049 2.582", "H -0.577 -1.269 -1.240", "H -0.762 -2.413 2.499", "H 1.941 -3.370 0.306", "H 3.520 -1.634 -0.295", "H 2.800 -1.844 2.008", "H 0.907 1.513 -1.600", "H -2.254 0.209 -1.267", "H 1.870 0.527 -2.355", "H -1.244 2.046 -1.728", "H -0.423 3.164 -1.024", "H 1.405 -0.148 -0.499", "H -3.335 1.310 -1.105"], "saddle 2": ["C -1.308 -1.165 0.584", "Si 0.414 -0.881 1.201", "O 1.534 -2.087 1.056", "O 0.981 0.678 1.317", "O 1.048 -0.628 -0.940", "Si 2.210 -1.524 -1.731", "Cl 0.029 -1.076 3.350", "O -0.473 1.001 -2.267", "O -0.927 2.651 1.770", "O -2.250 2.158 -0.581", "H -1.635 -2.169 0.898", "H -1.983 -0.432 1.052", "H -1.400 -1.088 -0.506", "H 1.781 -2.549 1.871", "H 1.388 1.008 0.501", "H 3.518 -1.364 -1.059", "H 2.297 -0.990 -3.113", "H 1.834 -2.955 -1.786", "H -1.115 1.441 -1.647", "H 0.025 1.723 -2.679", "H -1.825 2.331 0.296", "H -1.434 2.439 2.569", "H -0.229 1.960 1.719", "H -2.948 1.511 -0.397", "H 0.468 0.008 -1.478"], "the products' complex": ["C 1.159 -2.658 1.974", "Si 0.086 -1.667 0.865", "O -0.798 -0.592 1.714", "O 0.981 -0.936 -0.304", "O -0.696 0.392 -1.919", "Si -1.708 -0.284 -3.049", "Cl -1.260 -2.942 -0.139", "O -1.488 1.611 0.306", "O 0.626 3.132 0.911", "O 2.559 1.232 0.526", "H 0.560 -3.143 2.760", "H 1.690 -3.437 1.406", "H 1.903 -2.003 2.455", "H -1.147 0.214 1.249", "H 0.462 -0.461 -1.009", "H -0.981 -1.431 -3.636", "H -2.971 -0.737 -2.418", "H -2.028 0.699 -4.114", "H -1.085 0.936 -1.178", "H -2.332 2.074 0.413", "H -0.767 2.263 0.533", "H 0.799 3.845 0.277", "H 1.362 2.481 0.777", "H 2.069 0.426 0.250", "H 3.004 0.984 1.351"], "saddle 3": ["C -2.868 0.278 1.006", "Si -1.378 -0.655 0.406", "O -1.090 -0.846 -1.231", "O -0.485 -1.526 1.490", "O -0.212 0.774 0.390", "Si -0.253 2.084 -0.670", "Cl -2.809 -2.685 0.162", "O 3.336 -0.589 -0.220", "O 1.515 -1.162 -2.143", "O 1.806 0.340 1.637", "H -2.598 1.274 1.387", "H -3.363 -0.286 1.809", "H -3.595 0.399 0.188", "H -1.623 -1.557 -1.622", "H 0.307 -1.109 1.867", "H -1.660 2.309 -1.054", "H 0.579 1.804 -1.859", "H 0.293 3.243 0.071", "H 2.682 -0.818 -0.936", "H 3.768 -1.426 0.012", "H 2.484 -0.011 0.959", "H 0.589 -1.027 -1.834", "H 1.619 -0.556 -2.892", "H 0.769 0.634 0.994", "H 2.187 1.114 2.083"]}, "run_times": ["search by a learned potential (OrbMol-v2) plus a model of solvation (25 atoms): 562 s on 32 vCPUs (Intel Xeon).", "convergence of saddles, with the descents to their ends, by B3LYP-D4 in C-PCM water, in PySCF, 3 runs (25 atoms): 403 to 593 s each on 8 vCPUs (AMD EPYC).", "relaxation of the lowest candidates by B3LYP-D4 in C-PCM water, in PySCF, 4 runs (25 atoms): 78 to 364 s each on 8 vCPUs (AMD EPYC, Intel Xeon).", "vibrations by B3LYP-D4 in C-PCM water, in PySCF, 6 runs (25 atoms): 516 to 865 s each on 16 vCPUs (AMD EPYC, Intel Xeon).", "search by a learned potential (OrbMol-v2) plus a model of solvation, 2 runs (11 to 14 atoms): 100 to 124 s each on 16 vCPUs (AMD EPYC, Intel Xeon).", "relaxation of the lowest candidates by B3LYP-D4 in C-PCM water, in PySCF, 5 runs (2 to 14 atoms): 16 to 324 s each on 4 vCPUs (AMD EPYC).", "vibrations by B3LYP-D4 in C-PCM water, in PySCF, 5 runs (2 to 14 atoms): 7 to 393 s each on 4 vCPUs (AMD EPYC).", "search by a learned potential (OrbMol-v2) plus a model of solvation, 3 runs (2 to 10 atoms): 9 to 38 s each on 4 vCPUs (AMD EPYC).", "def2-TZVPD single points in PySCF, in four functionals in SMD water, and in ωB97M-V also in C-PCM and a vacuum, 11 runs (2 to 25 atoms): 9 to 914 s each on 4 vCPUs (AMD EPYC, Intel Xeon)."]}